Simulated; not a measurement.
{"formula": "BaV6O11", "space_group": "P6_3mc", "property": "relaxed structure and ground state", "method": {"name": "rev-vdW-DF2", "program": "VASP 6.6.1", "in_general": "The crystal is relaxed with density functional theory in VASP, a plane-wave PAW code, using rev-vdW-DF2, a nonlocal van der Waals functional, with spin. DFT starts from a learned potential's guess (PET-MAD or PET-OMat) where that lies near the starting structure, and from the starting structure too where the guess goes far. A few collinear magnetic orders are tried wherever a moment survives, and the relaxation keeps the starting symmetry unless such an order lowers it. All this is at 0 K, for perfectly ordered crystals, without zero-point energy, spin–orbit coupling or a Hubbard U. VASP gives the energies, forces and stresses, and our own optimiser moves the atoms and the cell, with the stress corrected for the finite cutoff.", "caveats": ["This functional's exchange is a GGA's, which makes a magnetic insulator's gap far too narrow, or closes it. In our test rev-vdW-DF2 gave NiCl₂ 1.0 eV, where HSE06 gave 4.2.", "The ground state's runs didn't search the filling of the open d or f shell, so a state of lower energy, perhaps with a gap, may have been missed."]}, "notes": ["This functional's exchange is a GGA's, which makes a magnetic insulator's gap far too narrow, or closes it. In our test rev-vdW-DF2 gave NiCl₂ 1.0 eV, where HSE06 gave 4.2."], "caution": "Some of these results are doubtful; see the notes after them.", "structure": {"cell": {"a": 5.715, "c": 13.309}, "sites": [["Ba", "2b", "1/3", "2/3", 0], ["V", "2a", 0, 0, 0.097], ["V", "2a", 0, 0, 0.3927], ["V", "2b", "1/3", "2/3", 0.4667], ["V", "6c", 0.4805, 0.5195, 0.7387], ["O", "2b", "1/3", "2/3", 0.3258], ["O", "2b", "1/3", "2/3", 0.639], ["O", "6c", 0.1537, 0.8463, 0.4919], ["O", "6c", 0.1693, 0.8307, 0.1636], ["O", "6c", 0.17, 0.83, 0.8239]], "relaxed_in": "rev-vdW-DF2", "starting_structure": "a calculated one from the Materials Project", "before_relaxation": {"space_group": "P6_3/mmc", "cell": {"a": 5.818, "c": 13.258}, "sites": [["Ba", "2c", "1/3", "2/3", 0.25], ["V", "2d", "1/3", "2/3", 0.75], ["V", "4e", 0, 0, 0.1467], ["V", "6g", 0.5, 0, 0], ["O", "4f", "1/3", "2/3", 0.5859], ["O", "6h", 0.8505, 0.701, 0.25], ["O", "12k", 0.1703, 0.3406, 0.0788]]}}, "values": {"volume_Å3_per_atom": 10.46, "density_g_per_cm3": 5.46, "formation_energy_eV_per_atom": -2.618, "band_gap_eV": 0.0, "magnetic_order": "ferrimagnetic", "net_spin_moment_μB_per_formula_unit": 1.23, "largest_atomic_spin_moment_μB": 1.15}, "notes_on_the_results": {"notes": ["Relaxed BaV₆O₁₁: space group P6_3mc, 36 atoms in the primitive cell, 10.46 Å³ per atom, 5.46 g/cm³", "The crystal began in space group P6_3/mmc with 36 atoms in the primitive cell, and lost some of that symmetry.", "Neighbours: Ba has 12 O (3 at 2.72, 3 at 2.85 and 6 at 2.86 Å) [BaO₁₂ anticuboctahedron]. V1 and V2 have 6 O at 1.90 to 2.07 Å [VO₆ octahedron, angles 79 to 100°]. V3 has 5 O (3 at 1.81, 1 at 1.88 and 1 at 2.29 Å) [distorted VO₅ trigonal bipyramid]. V4 has 6 O at 1.91 to 2.18 Å and 2 V at 2.52 Å [VO₆ octahedron, uneven bonds, angles 80 to 99°]. O1 has 4 V (1 at 1.88 and 3 at 2.18 Å). O2 has 4 V (3 at 1.97 and 1 at 2.29 Å). O3 has 3 V (1 at 1.81, 1 at 2.01 and 1 at 2.07 Å) and 2 Ba at 2.86 Å. O4 has 3 V (1 at 1.90 and 2 at 2.01 Å) and 1 Ba at 2.72 Å. O5 has 3 V (2 at 1.91 and 1 at 1.92 Å) and 1 Ba at 2.85 Å. The shortest Ba–V distance is 3.33 Å.", "Formation energy: −2.618 eV per atom, from bcc Ba (space group Im-3m), bcc V (space group Im-3m) and O₂ molecules.", "Magnetism: ferrimagnetic, with a net moment of 1.23 μB per formula unit (μ₀M = 0.076 T). Spins are opposed in all of the V1–V2 pairs at 2.72 Å and in none of the V2–V3 pairs at 3.44 Å. The pairs that O bridges at over 140° are V–O–V at 3.73 Å (148°), all opposed. The moments within atomic spheres, whose radii are about 0.4 of each atom's shortest bond and so grow with it, are V3 0.69, V1 −0.91, V2 1.15 μB.", "This is the lowest state found from 18 collinear starts. On one structure from earlier in the search, far from the final one, rougher runs with fewer k-points give the states these energies in meV per magnetic atom, by the share of V–V pairs that are opposed: none at 2.72 Å, 2/3 at 2.86 Å, 1/3 at 3.47 Å and none at 3.57 Å (0.8 to 1.2 μB on V), −29; parallel (0.5 to 1.2 μB on V), −9.4; parallel (1.0 to 1.3 μB on V), 0; half at 2.72 Å, none at 2.86 Å, none at 3.47 Å and 1/4 at 3.57 Å (0.5 to 1.2 μB on V), +12.8; all at 2.72 Å, 2/3 at 2.86 Å, half at 3.47 Å and half at 3.57 Å (0.8 to 1.1 μB on V), +14.2. The order that ends lowest has all at 2.72 Å and half at 3.57 Å opposed. With each relaxed and with the full k-points, this state lies 24 meV per magnetic atom below parallel spins. The order that is lowest in the list ends 33 meV per magnetic atom above this one. The list leaves out further states, from +56 up. The atoms that count as magnetic here are half of the V.", "This order drops a symmetry axis through the V ions, whose partly filled d level can then take a filling of its orbitals that parallel spins may have missed. So its difference from parallel spins may not be a coupling of the spins and isn't counted as one, and the order is in doubt.", "Band gap (rev-vdW-DF2): none, so it is a metal. The density of states at the Fermi level, averaged over about 0.1 eV, is 0.61 per eV per atom. Its spin polarisation is 10%, in favour of the majority spin. It isn't a half-metal: the minority spin has a gap of 0.30 eV, but the Fermi level lies 0.19 eV below it."], "on_the_method": {"caveats": ["This order drops a symmetry axis through the V ions, whose partly filled d level can then take a filling of its orbitals that parallel spins may have missed. So its difference from parallel spins may not be a coupling of the spins and isn't counted as one, and the order is in doubt."]}}, "run_times": {"this_calculation": ["The learned potential PET-OMat, first guess at the structure, which DFT may not use (36 atoms): 14 s on 4 vCPUs (Intel Xeon).", "VASP, rev-vdW-DF2 single point, 24 runs: from 3.3 min (36 atoms, 50 k-points, light settings) to 2.0 h (36 atoms, 50 k-points, spin-polarised, light settings) on 32 vCPUs, summing to 7.3 h.", "The learned potential PET-OMat, finite-difference Hessian to precondition DFT's relaxation, 7 runs (36 atoms): 9 to 19 s each on 4 vCPUs, summing to 97 s.", "VASP, rev-vdW-DF2 relaxation, 7 runs (36 atoms, spin-polarised): from 39 min (120 k-points, 3 steps) to 4.3 h (75 k-points, 15 steps) on 32 vCPUs, summing to 12 h.", "VASP, rev-vdW-DF2 single point with band energies (36 atoms, 120 k-points, bands at 112 k-points, spin-polarised): 52 min on 32 vCPUs (AMD EPYC).", "Together these used 661 vCPU-hours."]}}